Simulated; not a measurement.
{"formula": "Ti6Mo2Zn", "space_group": "C2/m", "property": "surface energy and work function", "of": {"face": "(0 0 1)", "terminations": ["Zn, with Ti at 0.78 Å beneath it as cut", "Ti, with Ti at 0.84 Å and Ti at 1.53 Å beneath it as cut"]}, "method": {"name": "r²SCAN on a slab", "program": "dft", "known_error": "In our r²SCAN tests on four faces of Fe and Ni, work functions were 0.25 to 1.0 eV too low, and Fe's mean surface energy matched measurement; other magnets' are untested."}, "notes": ["The slab was started in the crystal's magnetic order, and no other was tried at the face.", "The surface stress is rough: in our test on one face of a metal, it went from 0.8 to 1.9 N/m with the mesh and the thickness.", "The moments are sizes, for each element's outermost atoms, however deep those lie. Each is within a sphere whose radius is about 0.4 of its atom's shortest bond, so a change in that bond at the face changes the value by that alone.", "The cut breaks 32.3 Ti–Ti (2.74 to 3.44 Å) and 27.7 Ti–Zn (2.74 to 3.26 Å) bonds per nm², for the two new faces together.", "The slab's two sides differ, so its energy and stress are their means, and any pair of numbers is in the order of the terminations.", "The slab is bare and stoichiometric. A learned potential (PET-OMat) chose its cut and starting positions, from which r²SCAN relaxed it, with its middle held. A reconstruction may have been missed, and no other thickness was tried.", "The remaining notes are on the crystal's structure and ground state.", "r²SCAN can give a metal moments that are too large, or that the real one lacks, and can choose the wrong order."], "values": {"mean_surface_energy_J_per_m2": 1.85, "work_function_eV": [4.07, 3.38], "mean_tensile_surface_stress_averaged_over_directions_N_per_m": 1.2, "outer_atoms_move_out_from_slab_middle_A": [{"Zn": -0.13}, {"Ti": -0.1}], "moment_within_spheres_of_topmost_atoms_μB": [{"Ti": 0.83}, {"Ti": 1.08}], "their_moment_within_spheres_in_the_crystal_μB": [{"Ti": 0.87}, {"Ti": 0.87}]}, "structure": {"cell": {"a": 9.77, "b": 4.431, "c": 8.342, "beta": 125.5}, "sites": [["Ti", "4i", 0.0149, 0, 0.34], ["Ti", "4i", 0.3262, 0, 0.1148], ["Ti", "4i", 0.3236, 0, 0.7611], ["Mo", "4i", 0.3451, 0, 0.4505], ["Zn", "2a", 0, 0, 0]], "relaxed_in": "r²SCAN", "starting_structure": "a calculated one from the Alexandria database", "slab": {"atoms": 18, "thickness_A": 13.6, "surface_cell": {"a": 4.43, "b": 5.36, "gamma": 114.4}}}, "ground_state": {"method": "r²SCAN", "program": "dft", "energy_above_hull_meV_per_atom": 27, "magnetic_order": "ferromagnetic"}, "notes_on_the_results": {"notes": ["Another cut of this face gives 1.86 J/m²."]}, "run_times": {"this_property": ["The learned potential PET-OMat, first guess at the structure, which DFT may not use (9 atoms): 9 s on 4 vCPUs (Intel Xeon).", "The learned potential PET-OMat, screening and relaxations of candidate slabs, 3 runs (at most 96 atoms): from 24 s (1 face) to 2.9 min (19 faces) on 16 vCPUs, summing to 4.0 min.", "r²SCAN relaxation in a fixed cell, 4 runs (spin-polarised, cell with vacuum): from 46 s (18 atoms, 81 k-points, 5 steps) to 7.1 min (45 atoms, 27 k-points, 7 steps) on 16 vCPUs, summing to 11 min.", "r²SCAN single point, 8 runs (spin-polarised): from 60 s (18 atoms, 169 k-points, cell with vacuum) to 4.9 min (45 atoms, 52 k-points, cell with vacuum) on 16 vCPUs, summing to 21 min.", "Together these used 9.7 vCPU-hours.", "These runs were for 4 cuts of its faces together."]}}